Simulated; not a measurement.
{"series": "Capture at the (-1/-2) level of defects on a site of W in bulk 2H-WSe₂", "what_changes": "the atom that is put in", "about": "These values are gathered from the members' own records, and the series may have further members that aren't given here. A pair of members is compared in the methods that have both. The methods disagree on it if two put it in opposite orders, each by more than any stated margin, and it's otherwise too close to tell if one is within that margin. Signs are counted likewise. A percentage is null where the mean size is within the margin. Agreement between methods doesn't show that they're right.", "quantities": [{"quantity": "the level above the valence band, in eV", "methods_and_checks": ["DFT, in supercells of 120 to 224 sites, with the screened hybrid HSE06, r²SCAN with 1/ε∞ of exact exchange (DD-r²SCAN), the middle-range hybrid HISS and plain r²SCAN. Each has its own band edges and its own curves, along the line between the two charges' minima. A small v is a vacancy. HSE06's levels passed their lab check, missing 55 measured ones, mostly in Si, Ge and GaN, by 0.13 eV on average (10% of the gap), while HISS's and r²SCAN's failed it. HSE06's differences within a host missed by 0.14 eV, nearly their own mean size, its only three in oxides were about 0.4 eV too shallow, and no gate oxide or silicon nitride was checked."]}, {"quantity": "the mean of the two charges' relaxation energies, in eV", "methods_and_checks": ["DFT, in supercells of 120 to 224 sites, with the screened hybrid HSE06, r²SCAN with 1/ε∞ of exact exchange (DD-r²SCAN), the middle-range hybrid HISS and plain r²SCAN. Each has its own band edges and its own curves, along the line between the two charges' minima. A small v is a vacancy. These missed their lab check: 20 in HSE06, mostly in GaN, were too large by 0.17 eV on average (53% of their mean), as an offset and not a factor, though changes within a host were good to 28%."]}]}